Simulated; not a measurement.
{"formula": "SrNiOS", "space_group": "P4/nmm", "property": "relaxed structure and formation energy", "method": {"name": "r²SCAN", "program": "dft", "known_error": "On compounds other than oxides and halides in our tests, it missed measured formation enthalpies by 0.06 eV per atom and volumes by 1.6% on average. Its competing phases and elements may have used one too. Put on one zero, their energies agreed within 0.13 meV per atom in nine of ten, but about one magnetic run in fifty ended in another state."}, "notes": ["A learned potential took the relaxation's first steps, and DFT finished it. No distortion of lower symmetry was looked for, except any that an order of spins or orbitals brings, so the crystal may be unstable against one.", "The hull is built from a list of measured and predicted phases of these elements, in the same method. Most of those were relaxed by a learned potential and then loosely by DFT, which in a few left the potential's cell as it was.", "In our tests the cohesive energies of 22 transition metals missed by 0.4 eV per atom on average, and a compound carries its elements' errors in proportion.", "Our list of phases has no other structure of this formula, so none was compared.", "Its gap is called direct or indirect in the zone of the magnetic cell, which is twice as large as the crystal's primitive cell and folds its bands.", "r²SCAN can choose the wrong magnetic order, or give one to a crystal that really has none."], "caution": "Some of these results are doubtful; see the notes after them.", "values": {"formation_energy_eV_per_atom": -1.622, "energy_above_hull_meV_per_atom": 210, "cohesive_energy_eV_per_atom": 4.68, "band_gap_eV": 0.72, "gap_is_direct": false, "least_direct_gap_eV": 0.73, "density_g_per_cm3": 4.69, "volume_Å3_per_atom": 17.19, "magnetic_order": "antiferromagnetic", "kind_of_order_is_decided_in_this_method": true, "net_moment_μB_per_formula_unit": 0.0, "dimensions_of_bonding": 3, "is_polar": false, "nearest_neighbours_Å": {"Ni–O": 2.09, "Ni–S": 2.33, "Sr–S": 2.88}, "neighbours": {"Sr": "5 S (4 at 2.88 and 1 at 3.05 Å), 1 Ni at 3.05 Å and 4 O at 3.22 Å", "Ni": "4 O at 2.09 Å and 1 S at 2.33 Å [NiO₄S square pyramid]", "O": "4 Ni at 2.09 Å and 4 Sr at 3.22 Å", "S": "1 Ni at 2.33 Å and 5 Sr (4 at 2.88 and 1 at 3.05 Å)"}, "shortest_distances_of_other_pairs_Å": {"Ni–Ni": 3.05}, "lowest_mixture_of_other_formulas": [{"formula": "SrS", "space_group": "Fm-3m", "share_of_atoms": 0.375, "formation_energy_eV_per_atom": -2.464, "structure_is_from": "the Materials Project"}, {"formula": "SrSO4", "space_group": "Pnma", "share_of_atoms": 0.375, "formation_energy_eV_per_atom": -2.422, "structure_is_from": "the Materials Project"}, {"formula": "Ni", "share_of_atoms": 0.25}], "energy_above_that_mixture_meV_per_atom": 210}, "structure": {"origin_choice": 2, "cell": {"a": 4.04, "c": 8.425}, "sites": [["Sr", "2c", 0.25, 0.25, 0.2977], ["Ni", "2c", 0.25, 0.25, 0.9361], ["O", "2a", 0.75, 0.25, 0], ["S", "2c", 0.25, 0.25, 0.6596]], "relaxed_in": "r²SCAN", "before_relaxation": {"source": "a calculated one from the Open Quantum Materials Database", "space_group": "P4/nmm", "origin_choice": 2, "cell": {"a": 4.046, "c": 8.513}, "sites": [["Sr", "2c", 0.25, 0.25, 0.3023], ["Ni", "2c", 0.25, 0.25, 0.9358], ["O", "2a", 0.75, 0.25, 0], ["S", "2c", 0.25, 0.25, 0.6571]]}}, "notes_on_the_results": {"notes": ["Through its 4 O and 5 S, Sr shares faces with 4 Sr and 5 Ni, edges with 8 Sr, and corners with 4 Sr and 5 Ni. Through its 4 O and 1 S, Ni shares faces with 5 Sr, edges with 4 Ni, and corners with 5 Sr and 4 Ni (Ni–O–Ni 150°).", "The formation energy is relative to fcc Sr (ferromagnetic in r²SCAN, unlike the real metal; the moments lower that metal by about 8 meV per Sr atom), ferromagnetic fcc Ni, O₂ molecules and orthorhombic S₈.", "Without a U, the gap in r²SCAN of a compound with moments on an open d shell can be several times too narrow."]}, "run_times": {"relaxation_and_ground_state": ["The learned potential PET-OMat, first guess at the structure, which DFT may not use (8 atoms): 10 s on 4 vCPUs (AMD EPYC).", "r²SCAN single point, 13 runs: from 7 s (8 atoms, 72 k-points, light settings) to 29 s (8 atoms, 512 k-points, spin-polarised) on 4 vCPUs (AMD EPYC), summing to 2.7 min.", "r²SCAN single point, 2 runs (spin-polarised): 14 s (32 atoms, 32 k-points, light settings) and 16 s (16 atoms, 150 k-points) on 16 vCPUs (AMD EPYC).", "r²SCAN relaxation (8 atoms, 128 k-points, spin-polarised, 6 steps): 23 s on 4 vCPUs (AMD EPYC).", "r²SCAN relaxation (16 atoms, 150 k-points, spin-polarised, 5 steps): 16 s on 16 vCPUs (AMD EPYC).", "r²SCAN single point with band energies, 3 runs (16 atoms, 150 k-points, spin-polarised): from 13 s (bands at 13 k-points) to 26 s (bands at 108 k-points) on 16 vCPUs (AMD EPYC), summing to 54 s.", "Together these used 40 vCPU-minutes."]}}